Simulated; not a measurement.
{"material": "amorphous Si₆₇Zr₁₈Al₁₅ oxide", "nominal_atomic_percent": {"Al": 5.13, "O": 65.81, "Si": 22.91, "Zr": 6.15}, "how_its_cells_were_made": "The learned potential PET-MAD-S 1.6 cooled 6 melts of about 101 atoms (starting temperature 3900 to 4200 K) at 85 to 93 K/ps, with its pressure corrected to DFT's, to 45% of their starting temperature, and then to 300 K in a few ps. VASP, in r²SCAN+rVV10 without spin, then relaxed each glass's atoms and volume at 0 K. Springs kept the hot anions from pairing. So fast a quench leaves more disorder than a real glass has, and the composition may really crystallise or unmix.", "cell": "Number 6 of 6. One cell's values scatter about the glass's.", "atoms_in_the_cell": {"Al": 6, "O": 67, "Si": 23, "Zr": 6}, "structure": {"method": "A learned potential's quench, last relaxed in r²SCAN+rVV10 by our DFT code.", "cubic_cell_side_angstrom": 11.392, "positions_angstrom": {"Al": [[2.39, 1.03, 11.23], [8.88, 10.37, 8.72], [7.96, 2.02, 0.85], [8.71, 6.16, 10.27], [9.85, 3.36, 10.27], [10.75, 5.77, 0.36]], "O": [[7.43, 0.38, 0.89], [10.29, 3.25, 8.63], [1.14, 7.75, 9.28], [8.92, 2.56, 2.21], [1.34, 5.12, 9.2], [5.56, 4.0, 5.9], [3.79, 0.61, 10.21], [0.84, 10.58, 2.92], [8.8, 8.88, 7.89], [4.37, 10.18, 8.42], [1.01, 0.16, 10.43], [7.86, 0.52, 5.35], [3.5, 6.29, 3.05], [0.7, 9.31, 0.57], [10.57, 10.84, 9.06], [8.9, 6.97, 6.13], [3.44, 10.16, 5.95], [5.83, 5.53, 11.38], [5.36, 2.82, 8.26], [3.38, 3.97, 4.22], [5.13, 4.39, 2.32], [11.09, 8.44, 5.57], [11.17, 6.4, 7.41], [9.19, 6.87, 0.46], [3.33, 1.01, 7.4], [6.66, 3.12, 0.68], [11.22, 6.2, 4.79], [7.95, 0.22, 7.99], [3.42, 9.42, 10.78], [0.72, 1.42, 8.14], [5.01, 6.44, 8.98], [3.35, 6.42, 11.06], [2.1, 1.07, 4.21], [6.56, 7.48, 7.11], [0.98, 6.36, 0.42], [8.6, 10.38, 10.48], [7.41, 9.17, 1.04], [11.2, 1.21, 1.22], [2.17, 2.57, 10.42], [2.57, 4.2, 1.62], [4.59, 8.33, 4.43], [2.08, 7.74, 4.65], [0.15, 8.06, 2.87], [10.12, 5.31, 2.05], [6.92, 4.95, 7.92], [5.92, 10.34, 10.54], [10.47, 6.21, 9.9], [9.9, 1.41, 6.72], [3.06, 3.66, 6.73], [0.47, 3.31, 3.56], [1.76, 10.42, 8.04], [7.58, 9.26, 5.61], [9.3, 1.79, 10.93], [8.67, 4.51, 10.7], [2.55, 0.73, 1.52], [5.67, 10.73, 4.58], [7.45, 5.44, 2.01], [7.52, 6.99, 9.44], [3.89, 6.07, 5.66], [8.0, 10.25, 3.34], [3.41, 10.38, 3.3], [9.92, 9.86, 1.7], [11.2, 3.97, 0.05], [3.9, 4.26, 10.01], [0.34, 3.21, 6.36], [8.69, 7.68, 2.83], [7.61, 2.64, 6.87]], "Si": [[6.38, 3.58, 7.26], [0.37, 6.36, 8.9], [8.47, 9.19, 2.26], [4.61, 5.68, 10.34], [0.12, 9.44, 2.05], [2.23, 0.05, 2.94], [7.25, 10.44, 0.03], [4.39, 10.47, 10.02], [10.5, 6.96, 6.08], [0.7, 11.35, 8.82], [8.29, 1.18, 6.76], [3.25, 10.79, 7.41], [3.62, 4.71, 2.7], [6.32, 4.57, 1.22], [0.51, 7.65, 4.38], [7.97, 8.18, 6.72], [6.5, 6.46, 8.35], [4.04, 4.46, 5.72], [7.27, 10.55, 4.74], [10.95, 2.38, 7.48], [3.54, 7.11, 4.45], [8.8, 6.29, 1.95], [4.28, 9.92, 4.58]], "Zr": [[1.65, 2.81, 4.97], [2.03, 4.56, 11.04], [2.0, 8.02, 10.99], [10.42, 0.05, 11.31], [3.46, 2.57, 8.63], [10.72, 3.08, 1.99]]}}, "density": {"method": "The volume that VASP's r²SCAN+rVV10 gave after the learned potential's quench.", "known_error": "It was 4% from the measured density (root mean square) in 45 oxide glasses and dense films.", "g_per_cm3": 2.73}, "thermal_conductivity": {"method": "Calculated by the harmonic theory of Allen and Feldman, in r²SCAN+rVV10 without spin, by our plane-wave PAW DFT code. That relaxed the cell's atoms again at its volume, to 0.003 eV/Å, and found its force constants by perturbation theory, at 500 eV and Γ. They were interpolated to 4×4×4 wavevectors, with the long-ranged forces of the Born charges. A mode's diffusivity sums its couplings to the others by the heat flux, and we gave that sum's delta function a Gaussian's standard deviation of 1.4 meV, which is four spacings of the lower half of the modes. The modes have Bose–Einstein statistics, and the structure is frozen at every temperature. Anharmonicity, the long free paths of sound waves, any electrons' heat and a film's interfaces are left out.", "known_error": "It usually reads low, and it failed its check on films. For about 55 bulk oxide glasses at room temperature, it gave a median 0.8 of the measured value, and 0.65 to 1.1 for eight in ten. About a quarter of those were measured as diffusivities, which we multiplied by our own heat capacities. For 19 oxide and nitride films the median was 0.8 too, but that range was 0.5 to 1.6, and it predicted the changes between one laboratory's films no better than assuming none. In–Zn and In–Ga–Zn oxides read 0.45 to 0.75, and no oxide of Hf or Zr could be checked. Other temperatures are nearly unchecked, and the cold values can be much lower still, as Si₃N₄'s was at 100 K.", "at_300_k_w_per_m_k": 0.843, "along_x_y_and_z_at_300_k_w_per_m_k": [0.96, 0.732, 0.839], "by_temperature_w_per_m_k": {"100 K": 0.434, "150 K": 0.594, "200 K": 0.704, "250 K": 0.784, "300 K": 0.843, "400 K": 0.925, "500 K": 0.975, "600 K": 1.01}}, "dielectric_response": {"method": "Perturbation theory in r²SCAN+rVV10 by our DFT code, on a shifted 2×2×2 mesh, with the ions' part from the harmonic modes at Γ. One soft mode can dominate that part in a cell.", "known_error": "These weren't themselves checked against measurements. In 356 oxide cells both constants were a median 2% above those of a method in VASP, whose static constant erred by about 25% against measured oxides. That one was 1.6 to 1.8 times too high for five of nine films with much La or Zr, and only 0.4 to 0.6 of the four highest measured constants, those of Nb₂O₅, SrTa₂O₆, LaLuO₃ and a bismuth borate.", "electronic_dielectric_constant": 2.49, "static_dielectric_constant": 6.13, "mean_born_charges_e": {"Al": 2.59, "O": -1.75, "Si": 3.28, "Zr": 4.37}}, "run_times": ["r²SCAN+rVV10 relaxation, perturbation theory with a field and Allen–Feldman sums in our DFT code (102 atoms): 513 s on 16 vCPUs (AMD EPYC)."]}